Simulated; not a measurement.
{"formula": "NbCo2B", "space_group": "P2_1/c", "property": "surface energy and work function", "of": {"face": "(0 1 1)", "termination": "Co, with B at 0.29 Å beneath it as cut"}, "method": {"name": "r²SCAN on a slab", "program": "dft", "known_error": "In our r²SCAN tests on four faces of Fe and Ni, work functions were 0.25 to 1.0 eV too low, and Fe's mean surface energy matched measurement; other magnets' are untested."}, "notes": ["The slab was started in the crystal's magnetic order, and no other was tried at the face.", "The surface stress is rough: in our test on one face of a metal, it went from 0.8 to 1.9 N/m with the mesh and the thickness.", "The moments are sizes, for each element's outermost atoms, however deep those lie. Each is within a sphere whose radius is about 0.4 of its atom's shortest bond, so a change in that bond at the face changes the value by that alone.", "The cut breaks 25.1 Nb–Co (2.60 to 2.92 Å), 20.0 Co–Co (2.34 to 2.81 Å), 15.0 Co–B (2.08 to 2.44 Å), 5.0 Nb–B (2.44 Å) and 5.0 Nb–Nb (3.13 Å) bonds per nm², for the two new faces together.", "The slab is bare and stoichiometric. A learned potential (PET-OMat) chose its cut and starting positions, from which r²SCAN relaxed it. A reconstruction may have been missed, and no other thickness was tried.", "The remaining notes are on the crystal's structure and ground state.", "r²SCAN puts the magnetic metals Cr, Fe and Co too low in energy beside many of their compounds, so one that has been made can seem unstable, most of all where that element is among its competing phases.", "r²SCAN can give a metal moments that are too large, or that the real one lacks, and can choose the wrong order."], "values": {"surface_energy_J_per_m2": 2.84, "work_function_eV": 4.59, "tensile_surface_stress_averaged_over_directions_N_per_m": 2.4, "outer_atoms_move_out_from_slab_middle_A": {"Co": -0.13}, "moment_within_spheres_of_topmost_atoms_μB": {"Co": 1.59}, "their_moment_within_spheres_in_the_crystal_μB": {"Co": 1.26}}, "structure": {"cell": {"a": 4.594, "b": 6.401, "c": 6.249, "beta": 110.29}, "sites": [["Nb", "4e", 0.1176, 0.2332, 0.0288], ["Co", "4e", 0.2845, 0.5565, 0.8466], ["Co", "4e", 0.3052, 0.5556, 0.3008], ["B", "4e", 0.4481, 0.7236, 0.6136]], "relaxed_in": "r²SCAN", "starting_structure": "a calculated one from the Materials Cloud three-dimensional crystals database, as copied in the data set Massive Atomic Diversity", "slab": {"atoms": 96, "thickness_A": 13.0, "surface_cell": {"a": 8.96, "b": 9.19, "gamma": 104.1}}}, "ground_state": {"method": "r²SCAN", "program": "dft", "energy_above_hull_meV_per_atom": 47, "magnetic_order": "antiferromagnetic"}, "notes_on_the_results": {"notes": ["Another cut of this face gives 2.83 J/m²."]}, "run_times": {"this_property": ["The learned potential PET-OMat, first guess at the structure, which DFT may not use (32 atoms): 8 s on 4 vCPUs (Intel Xeon).", "The learned potential PET-OMat, screening and relaxations of candidate slabs, 3 runs (at most 96 atoms): from 59 s (1 face) to 3.2 min (8 faces) on 16 vCPUs (AMD EPYC), summing to 5.2 min.", "r²SCAN relaxation in a fixed cell, 5 runs (spin-polarised, cell with vacuum): from 4.8 min (64 atoms, 25 k-points, 6 steps) to 21 min (96 atoms, 20 k-points, 11 steps) on 16 vCPUs (Intel Xeon), summing to 60 min.", "r²SCAN single point, 8 runs (spin-polarised): from 2.8 min (32 atoms, 588 k-points) to 12 min (64 atoms, 49 k-points, cell with vacuum) on 16 vCPUs, summing to 42 min.", "Together these used 29 vCPU-hours.", "These runs were for 5 cuts of its faces together."]}}